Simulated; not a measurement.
{"formula": "RuPdPt2", "space_group": "P4/mmm", "property": "magnetic ground state among collinear orders", "method": {"name": "r²SCAN", "program": "dft", "known_error": "On metals with no moment on V to Ni or in an f shell in our tests, it told rightly whether a magnet has a net moment or is an antiferromagnet in 4 of 7, gave moments to 7 of 18 that have no magnetic order, and made weak magnets' moments several times too large. Its competing phases and elements may have used any of our builds. Put on one zero, their energies agreed within 0.13 meV per atom in nine of ten, but about one magnetic run in fifty ended in another state."}, "notes": ["The values leave out spin–orbit coupling."], "values": {"magnetic_order": "none", "kind_of_order_is_decided_in_this_method": true, "net_moment_μB_per_formula_unit": 0.0}, "structure": {"cell": {"a": 2.744, "c": 7.816}, "sites": [["Ru", "1a", 0, 0, 0], ["Pd", "1b", 0, 0, 0.5], ["Pt", "2h", 0.5, 0.5, 0.2383]], "relaxed_in": "r²SCAN", "starting_structure": "a calculated one from the Alexandria database"}, "ground_state": {"method": "r²SCAN", "program": "dft", "energy_above_hull_meV_per_atom": 8}, "notes_on_the_results": {"notes": ["Weak moments appear on a coarse mesh of k-points, but not on the finest."]}}